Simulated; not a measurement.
{"formula": "GeSi", "crystal": "ordered SiGe", "space_group": "F-43m", "property": "how much a point defect lowers the lattice thermal conductivity", "of": {"defect": "a vacancy on Ge's site", "site": "4a (0, 0, 0)", "charge": 2, "unpaired_electrons": 0, "masses_amu": {"Ge": 72.6}, "1e20_per_cm3_as_percent_of_the_atoms": 0.21}, "series": ["Defects on Ge's site in ordered SiGe, at a charge of +2, as scatterers of heat", "A vacancy on Ge's site in ordered SiGe, at each charge, as a scatterer of heat", "A vacancy on Ge's site in different crystals, at a charge of +2, as a scatterer of heat"], "method": {"programs": "VASP 6.6.1 for the forces, phono3py 4.13 for three-phonon scattering and the Boltzmann equation, FourPhonon 1.3 for four-phonon scattering, and our own scripts for the sum over the three lowest branches, isotope scattering (by Tamura's formula), relaxations, force constants and T-matrix", "steps": ["The defect was relaxed in r²SCAN from only 3 starting structures, which ended within 0.01 eV of each other, and the lowest was kept, so a lower structure may have been missed. Its charge and spin were chosen to give a closed shell, and we haven't checked that this charge is the stable one at any Fermi level.", "It was relaxed in r²SCAN in supercells of 64 and 216 sites, and from r²SCAN's structure in HSE06 and in PBEsol in 64, each at that method's own lattice constants, in a uniform background charge. Since one k-point can distort a defect in the small supercell, r²SCAN relaxed it there with 4 symmetric ones, and the force that one alone then leaves was taken out of the other two methods' relaxations. Its distances and stretching constants are given for the large supercell in r²SCAN, and for the small one in the other two.", "In each of those, force constants were calculated for the first neighbours of the vacant site, and for any far-moved or spin-bearing atoms and their neighbours, by moves of ±0.02 Å, with symmetry used for equivalent atoms. In r²SCAN's small supercell that was done for the nearest 16 atoms, out to about the second neighbours, and every method takes the outer ones' part from there. HSE06 and PBEsol take the change from the small supercell to the large one from r²SCAN. Further out, to about 11 Å, the change in the force constants comes from the defect's strain and the pure crystal's third-order constants.", "Each phonon's rate of scattering is the T-matrix's, which holds to all orders for one defect in an endless crystal (after Mingo and others, 2010). It's averaged over the defect's orientations, multiplied by the concentration, and added to the phonon's other rates. A rate that is given for a frequency is a weighted mean over the phonons within about 12% of it, each scaled to it as the fourth power (or within about 20% and as the square, for the pure crystal's). So near a sharp resonance it can be far from the rate at that very frequency. Mass and bonds interfere, so their separate parts don't add up to the whole. A resonance here is a frequency at which one scattering channel's phase shift rises through an odd multiple of π/2, where that channel scatters as strongly as it can. It may be sharp or very broad, and is counted only if the shift goes on by at least 0.1π before it falls back. The shifts are found with the crystal's spectrum smoothed over about 0.2% of its highest frequency, so a resonance that needs a sharper feature of that spectrum, such as a flat band's edge, isn't counted. In 200 tests on coarser grids of frequencies and wavevectors, 96% gave the same result within 3%. In the others the lowest resonance moved by up to 60%, or was found on only one grid.", "The pure crystal was relaxed in each method, at 0 K and with no thermal expansion. HSE06's was relaxed in r²SCAN with the hybrid's change in the forces and stress added, as found in a supercell of 64 atoms.", "Its harmonic force constants come from moving each atom by ±0.02 Å, in r²SCAN in a supercell of 216 atoms. HSE06's and PBEsol's are those, plus the method's own difference from r²SCAN in 64 atoms. Each supercell has one k-point, away from Γ, and a cutoff of 420 eV. The host's Ge has its d shell in the PAW core. The dipoles' long-range part has VASP's Born charges in PBEsol, and the electronic permittivity in r²SCAN from our DFT code.", "Its third- and fourth-order constants were fitted to the forces in small, randomly shaken supercells, in r²SCAN and in PBEsol. HSE06 has no fit of its own. It takes r²SCAN's, with the third order multiplied by 1.01, the ratio of the two methods' cubic forces in one shaken supercell.", "The conductivity is the lattice's alone, with three-phonon, four-phonon and natural isotope scattering, and is a mean over directions unless one is named. Relaxation times were summed over a mesh of 29,791 wavevectors, except in the three lowest branches, which our own script summed over 6,000 distinct ones that crowd towards Γ. There the three- and four-phonon rates are interpolated, with the three-phonon ones near Γ calculated on meshes two and four times as fine. For longer waves than were calculated, both are taken to fall as the square of the frequency. What the full solution of the Boltzmann equation adds to the relaxation times' result was taken from a mesh of 9,261 wavevectors, and the tunnelling between branches was added."], "known_error": "This method missed our pass mark against measurements at 300 K. For 11 impurities that give few free carriers, r²SCAN's added thermal resistivity is typically off by a factor of 1.6, either way, where the mark was 1.5. The worst three are off by 2.5 to 3, and the conductivity itself typically by 22%. Of 21 pairs of their samples that differ clearly, 15 are in the right order. A twelfth impurity gave no result. It's much worse for dopants that give free carriers. For five in Si, 3C-SiC and GaN, the measured added resistivity is typically four times r²SCAN's, and can be far more, probably because the carriers' own scattering is left out. So these values aren't those of a crystal with that many free carriers. The change in the force constants is cut off beyond the nearest atoms, in every method alike. Against r²SCAN's own forces for a frozen sound wave, on ten dopants, that put the bonds' part of the scattering off by about 10% in the middle of the acoustic band, and by a typical factor of 1.5 (2.7 at worst) at the lowest frequencies tested, either way. Against published calculations of 12 defects, r²SCAN's added resistivity is within 40% for nine. For three shallow dopants it's about two to four times smaller than theirs, which we haven't explained."}, "results": {"r²SCAN": {"mean_conductivity_at_300_K_without_free_carriers_W_per_m_K": {"pure": 128, "1e17 per cm³": 124, "1e18 per cm³": 104, "1e19 per cm³": 63.6, "1e20 per cm³": 25.2, "1e21 per cm³": 8.16}, "defects_per_cm3_that_lower_it_by": {"a tenth": 3.9e+17, "half": 9.8e+18}, "with_1e20_defects_per_cm3": {"fall_at_300_K_percent": 80, "added_thermal_resistivity_at_300_K_m_K_per_kW": 32, "other_conductivities_W_per_m_K": {"at 200 K": {"pure": 194, "with_defects": 34.0}, "at 400 K": {"pure": 95.0, "with_defects": 21.0}, "at 600 K": {"pure": 61.1, "with_defects": 16.4}, "with boundaries that limit free paths to 20 nm, at 300 K": {"pure": 10.5, "with_defects": 6.02}, "with boundaries that limit free paths to 100 nm, at 300 K": {"pure": 29.5, "with_defects": 9.52}, "with boundaries that limit free paths to 1000 nm, at 300 K": {"pure": 73.1, "with_defects": 13.2}}, "below_which_half_of_the_heat_is_carried_by_relaxation_times_at_300_K": {"frequency_THz": {"pure": 2.1}, "free_path_nm": {"pure": 780}}, "mean_scattering_rates_of_phonons_at_300_K_per_ns": {"0.5 THz": {"by_the_defects": 0.23, "in_the_pure_crystal": 0.74}, "1 THz": {"by_the_defects": 5.0, "in_the_pure_crystal": 1.9}, "1.5 THz": {"by_the_defects": 60, "in_the_pure_crystal": 2.6}, "2 THz": {"by_the_defects": 380, "in_the_pure_crystal": 4.0}, "3 THz": {"by_the_defects": 120, "in_the_pure_crystal": 22}, "4 THz": {"by_the_defects": 130, "in_the_pure_crystal": 33}}}, "lowest_resonance": {"frequency_THz": 1.9}, "the_neighbours_of_the_empty_site": [{"to": "4 Si", "distance_Å": 2.35}], "Ge's_neighbours_in_the_pure_crystal": [{"to": "4 Si", "distance_Å": 2.4, "stretching_constant_eV_per_Å2": 7.3}]}, "HSE06": {"mean_conductivity_at_300_K_without_free_carriers_W_per_m_K": {"pure": 133, "1e17 per cm³": 129, "1e18 per cm³": 108, "1e19 per cm³": 64.6, "1e20 per cm³": 24.9, "1e21 per cm³": 7.55}, "defects_per_cm3_that_lower_it_by": {"a tenth": 3.7e+17, "half": 9.1e+18}, "with_1e20_defects_per_cm3": {"fall_at_300_K_percent": 81, "added_thermal_resistivity_at_300_K_m_K_per_kW": 33, "other_conductivities_W_per_m_K": {"at 200 K": {"pure": 203, "with_defects": 32.9}, "at 400 K": {"pure": 99.5, "with_defects": 20.9}, "at 600 K": {"pure": 64.4, "with_defects": 16.5}, "with boundaries that limit free paths to 20 nm, at 300 K": {"pure": 10.7, "with_defects": 6.32}, "with boundaries that limit free paths to 100 nm, at 300 K": {"pure": 30.5, "with_defects": 10.0}, "with boundaries that limit free paths to 1000 nm, at 300 K": {"pure": 75.5, "with_defects": 13.1}}, "below_which_half_of_the_heat_is_carried_by_relaxation_times_at_300_K": {"frequency_THz": {"pure": 2.2}, "free_path_nm": {"pure": 810}}, "mean_scattering_rates_of_phonons_at_300_K_per_ns": {"0.5 THz": {"by_the_defects": 0.39, "in_the_pure_crystal": 0.68}, "1 THz": {"by_the_defects": 12, "in_the_pure_crystal": 1.9}, "1.5 THz": {"by_the_defects": 510, "in_the_pure_crystal": 2.6}, "2 THz": {"by_the_defects": 140, "in_the_pure_crystal": 3.8}, "3 THz": {"by_the_defects": 110, "in_the_pure_crystal": 22}, "4 THz": {"by_the_defects": 130, "in_the_pure_crystal": 30}}}, "lowest_resonance": {"frequency_THz": 1.6}, "the_neighbours_of_the_empty_site": [{"to": "4 Si", "distance_Å": 2.47}], "Ge's_neighbours_in_the_pure_crystal": [{"to": "4 Si", "distance_Å": 2.4, "stretching_constant_eV_per_Å2": 7.7}]}, "PBEsol": {"no_result": "Relaxed in PBEsol with one k-point, it left r²SCAN's structure, so it was relaxed again with 4 symmetric ones. Relaxed in PBEsol, in the small supercell, its highest filled level lies only 0.04 eV below the lowest empty one of that spin. Its vibrations would then mix those levels, which force constants don't describe."}}, "agreement": "At 300 K, 1e20 of these defects per cm³ lower the mean conductivity by 80% in r²SCAN and 81% in HSE06. So the methods agree closely on the added resistivity, whose largest value is 1.02 times the smallest. The lowest resonance is at 1.9 THz in r²SCAN and 1.6 THz in HSE06.", "structure": {"host": {"cell_in_Å": {"r²SCAN": {"a": 5.553}, "HSE06": {"a": 5.546}, "PBEsol": {"a": 5.56}}, "sites_in_r²SCAN": [["Ge", "4a", 0.0, 0.0, 0.0], ["Si", "4c", 0.25, 0.25, 0.25]], "starting_structure": "a calculated one from the Materials Project"}, "nearby_atoms_in_r²SCAN_in_Å_from_the_empty_site_with_x_along_a_and_y_in_the_plane_of_a_and_b": [["Si", 1.35, 1.35, 1.35], ["Si", -1.35, -1.35, 1.35], ["Si", -1.35, 1.35, -1.35], ["Si", 1.35, -1.35, -1.35], ["Ge", 2.75, 2.75, -0.02], ["Ge", -2.75, -2.75, -0.02], ["Ge", -2.75, -0.02, -2.75], ["Ge", 0.02, 2.75, -2.75], ["Ge", 2.75, -0.02, 2.75], ["Ge", 0.02, -2.75, 2.75], ["Ge", 2.75, -2.75, 0.02], ["Ge", -0.02, -2.75, -2.75], ["Ge", 2.75, 0.02, -2.75], ["Ge", -2.75, 2.75, 0.02], ["Ge", -2.75, 0.02, 2.75], ["Ge", -0.02, 2.75, 2.75]]}, "notes": {"on all the methods": ["These values are for this defect alone, spread at random, with no clusters or precipitates. The higher concentrations may be far more than the crystal can dissolve.", "A charged defect comes with free carriers or with other defects that balance its charge, and their own scattering is left out, as is any heat that carriers conduct. For a shallow dopant, the free carriers can scatter more than the dopant does.", "Spin–orbit coupling is left out.", "In r²SCAN, the added resistivity at 1e20 per cm³ changes by 2.1% without the finest mesh of wavevectors, by relaxation times, and by 5.4% if the second neighbours' own force constants come from the strain alone.", "In the small supercell, one k-point leaves a force of up to 0.14 eV/Å in r²SCAN on the structure that was relaxed with several. So the defect feels its periodic images strongly there, and the other methods' differences from r²SCAN are less sure.", "The real material's atoms are disordered, which scatters phonons strongly. This ordered model conducts much better, so a defect lowers its conductivity by a larger share.", "The pure crystal's own force constants and scattering rates were calculated once beforehand, in 105 core-hours, which the runs below leave out.", "VASP prints its BRMIX warning once in a charged cell's first, rough run, since that starts from neutral atoms' density. That one is harmless."], "on r²SCAN": ["An atom beside the defect is held so loosely that it would move by 0.18 Å (root mean square) along its softest direction at 300 K, against 0.08 Å in the pure crystal. Harmonic force constants describe that poorly, so these values are rough.", "Its highest filled level lies only 0.23 eV below the lowest empty one of that spin. The force constants are sensitive to that gap, and phonons may also scatter by exciting the electrons, which is left out.", "Left free, it lost some of the symmetry of r²SCAN's structure in the small supercell, but gained only 8 meV by that. The single k-point lacks that symmetry too and is the likely cause, so it was relaxed again with the symmetry held, and that is the structure used."], "on HSE06": ["An atom beside the defect is held so loosely that it would move by 0.21 Å (root mean square) along its softest direction at 300 K, against 0.08 Å in the pure crystal. Harmonic force constants describe that poorly, so these values are rough.", "Left free, it lost some of the symmetry of r²SCAN's structure in the small supercell, but gained only 15 meV by that. The single k-point lacks that symmetry too and is the likely cause, so it was relaxed again with the symmetry held, and that is the structure used."]}, "run_times": ["r²SCAN relaxation in VASP, 5 runs (63 to 215 atoms): 413 to 941 s each on 32 vCPUs (AMD EPYC, Intel Xeon).", "r²SCAN relaxation in VASP (63 atoms): 103 s on 16 vCPUs (AMD EPYC).", "r²SCAN force constants in VASP (63 atoms): 339 s on 16 vCPUs (AMD EPYC).", "the change in the force constants, and the supercell's stability, 5 runs: 2 s each on 4 vCPUs (AMD EPYC).", "r²SCAN force constants in VASP, 4 runs (215 atoms): 720 to 1,301 s each on 32 vCPUs (AMD EPYC, Intel Xeon).", "the change in the force constants, matched between the supercells, 2 runs: 1 to 2 s each on 4 vCPUs (Intel Xeon).", "the T-matrix, and the Boltzmann equation in phono3py, 2 runs: 284 to 333 s each on 16 vCPUs (AMD EPYC, Intel Xeon).", "the scattering's phase shifts, for any resonances, 2 runs: 73 s each on 16 vCPUs (Intel Xeon).", "HSE06 relaxation in VASP, 2 runs (63 atoms): 432 to 1,039 s each on 16 vCPUs (AMD EPYC).", "HSE06 force constants in VASP (63 atoms): 689 s on 16 vCPUs (AMD EPYC).", "PBEsol relaxation in VASP, 5 runs (63 atoms): 23 to 349 s each on 16 vCPUs (AMD EPYC, Intel Xeon).", "PBEsol force constants in VASP (63 atoms): 260 s on 16 vCPUs (Intel Xeon).", "PBEsol relaxation in VASP, 2 runs (63 atoms): 152 to 464 s each on 32 vCPUs (Intel Xeon)."]}